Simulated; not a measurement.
{"formula": "BaCa2MgPd", "space_group": "P4/mmm", "property": "Bader charges", "method": {"name": "r²SCAN, with Bader's analysis of the density", "program": "our DFT code", "known_error": "In our tests on over 100 crystals, our DFT code's and VASP's mean charges of an element differed by 0.01 e in the median, and by about 0.3 e at most, in perchlorates, where our DFT code's match a calculation with all the electrons."}, "notes": ["A Bader charge is not an oxidation state: in a salt it's usually smaller, and in an alloy it also counts how the atoms share the space.", "Our own script averages the atoms' charges, and gives any maximum of the density on a bond between two like atoms of a non-metal or metalloid to those atoms.", "The remaining notes are on the crystal's structure and ground state.", "r²SCAN can give a metal moments that are too large, or that the real one lacks, and can choose the wrong order."], "caution": "Some of these results are doubtful; see the notes after them.", "values": {"mean_charges_e": null}, "structure": {"cell": {"a": 5.625, "c": 5.449}, "sites": [["Ba", "1a", 0, 0, 0], ["Ca", "2e", 0, 0.5, 0.5], ["Mg", "1c", 0.5, 0.5, 0], ["Pd", "1d", 0.5, 0.5, 0.5]], "relaxed_in": "r²SCAN", "starting_structure": "a calculated one from the Alexandria database"}, "ground_state": {"method": "r²SCAN", "program": "our DFT code", "energy_above_hull_meV_per_atom": 63, "magnetic_order": "ferromagnetic"}, "notes_on_the_results": {"notes": ["A run for this analysis departs from the ground state's: a moment differs by 0.82 μB. So one of the two isn't converged, or they are in different states. For that reason its figures, which follow, don't count as the crystal's values.", "Bader charges, in e, as each element's mean: Ba +0.71, Ca +1.12, Mg +0.75 and Pd −3.47.", "The density has maxima away from the nuclei, whose 0.24 electrons per formula unit belong to no atom.", "The atoms' regions have mean volumes, in Å³, of: Ba 41.1, Ca 20.4, Mg 21.8 and Pd 64.4. They leave out 3% of the cell, where the density is under 0.001 electrons per bohr³ or belongs to no atom."]}, "run_times": {"this_property": ["Our DFT code, r²SCAN single point with Bader charges, 2 runs (5 atoms, 500 k-points, spin-polarised): 87 s to 2.0 min each on 4 vCPUs (Intel Xeon)."]}}